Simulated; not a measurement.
{"material": "amorphous Sn₇₅Zn₁₄In₁₁ oxide", "family": "amorphous oxide semiconductors", "design": {"base": "Sn", "second": "Zn", "second_percent": 14, "third": "In", "third_percent": 11, "fourth": null, "fourth_percent": 0}, "nominal_atomic_percent": {"In": 3.92, "O": 64.35, "Sn": 26.74, "Zn": 4.99}, "method": "One cell of this glass, which learned potentials quenched from the melt and DFT then relaxed. One cell's values scatter about the glass's. Springs kept the hot anions from pairing. So fast a quench leaves more disorder than a real glass has, and the composition may really crystallise or unmix. VASP then calculated the cells in r²SCAN+rVV10 at one k-point, without spin. A cell counts as relaxed if no force is over 0.15 eV/Å. A learned potential proposes how the ions follow a strain or a field, and directions in which it slides are pinned. That can leave one cell's modulus a fifth too high. The moduli are Voigt's averages, an upper bound. Neighbours are counted within 1.32 times the cation's usual distance to its three nearest anions, and their means are over the cations. The mean bond length averages each kind of bond's median. The formation energy is from the elements' crystals and molecules, whose runs had their own cutoff and k-meshes, with no correction. The electrons' responses are plain r²SCAN's. ε∞ is from our DFT code, by perturbation theory on a 3×3×3 mesh, with the cells as VASP had relaxed them. The ions' part of κ is VASP's, with Born charges from a finite field at one k-point. The spectrum is VASP's, of independent electrons on a 3×3×3 mesh, with the empty bands raised by HSE06's shift. Tauc's line is fitted where α is 30,000 to 200,000 per cm, and no gap is given where it ends well below the cells' lowest transitions. The index is at 633 nm, from our DFT code's ε∞, with that spectrum's dispersion.", "check_against_measurements": {"summary": "Against measurements on dense films and bulk glasses of oxides and oxynitrides, this method's mean error, and its root-mean-square error in a change, were: density 1% low and 5% (45 cases); Young's modulus 18% low and 21% (29 cases); index 1% high and 3% (34 cases); dielectric constant κ 3% low and 37% (76 cases); Tauc gap 13% low and 23% (31 cases, and 1 with no value). Over amorphous materials of all sorts, they were 1% high and 2% for 50 bond lengths, and 1% high and 13% for 53 coordination numbers. No formation energy or thermal conductivity was compared. Those cases had ε∞ from VASP's finite field at one k-point, so the index and κ with our DFT code's ε∞ haven't been compared with measurements.", "properties": {"density": {"bar": "met", "least_change_taken_as_resolved": "12%"}, "Young's modulus": {"bar": "missed, with an error in a change of 21% (23% among films), against a bar of 11% and 64% for predicting no change", "least_change_taken_as_resolved": "26%"}, "refractive index": {"bar": "missed, with an error in a change of 4.1% among films, against a bar of 3.5% and 19% for predicting no change", "least_change_taken_as_resolved": "7%"}, "dielectric constant κ": {"bar": "missed, with an error in a change of 37% (45% among films), against a bar of 15% and 90% for predicting no change", "least_change_taken_as_resolved": "57%"}, "mean bond length": {"bar": "missed, with an error in a change of 2.7% among films, against a bar of 2% and 22% for predicting no change", "least_change_taken_as_resolved": "4%"}, "mean coordination number": {"bar": "missed, with an error in a change of 13% (15% among films), against a bar of 10% and 69% for predicting no change", "least_change_taken_as_resolved": "17%"}}}, "atoms_in_the_cell": {"In": 4, "O": 65, "Sn": 27, "Zn": 5}, "density_g_per_cm3": 6.54, "youngs_modulus_gpa": 126.719, "mean_coordination": 5.639, "mean_bond_length_angstrom": 2.061, "formation_energy_ev_per_atom": -1.74, "static_dielectric_constant": 15.189, "refractive_index": 2.148, "bulk_modulus_gpa": 127.931, "shear_modulus_gpa": 47.463, "electronic_dielectric_constant": 4.356, "hse06_gap_between_levels_at_gamma_ev": 2.17, "failures": [], "structure_from_the_learned_potential": {"cubic_cell_side_angstrom": 10.859, "positions_angstrom": {"In": [[0.756, 1.036, 9.119], [7.457, 1.571, 10.642], [7.538, 1.669, 6.794], [3.146, 10.508, 4.043]], "O": [[3.598, 10.651, 6.097], [10.535, 5.305, 7.966], [0.437, 6.9, 5.128], [3.448, 1.754, 1.158], [4.175, 2.576, 5.718], [7.899, 7.888, 10.239], [9.67, 4.827, 4.003], [8.12, 5.777, 1.284], [2.17, 6.377, 2.661], [2.547, 7.18, 0.152], [5.907, 0.663, 7.421], [4.085, 5.327, 4.588], [7.275, 1.127, 1.922], [7.906, 2.333, 8.793], [6.323, 4.94, 5.897], [7.491, 5.016, 9.019], [5.127, 8.374, 9.475], [4.967, 5.362, 10.513], [6.408, 7.202, 4.238], [4.78, 3.097, 8.561], [7.615, 9.393, 7.744], [7.366, 8.909, 1.772], [0.006, 3.007, 9.054], [0.563, 1.411, 1.087], [2.194, 2.313, 7.392], [4.735, 6.035, 7.735], [3.0, 7.353, 5.896], [8.881, 0.631, 5.615], [1.364, 10.194, 10.35], [8.688, 3.465, 6.551], [2.603, 1.906, 9.776], [2.574, 4.982, 9.38], [1.266, 10.473, 7.563], [5.227, 0.032, 0.369], [8.412, 6.822, 6.069], [6.87, 1.997, 4.745], [9.866, 9.403, 0.328], [1.802, 4.563, 6.187], [3.867, 8.51, 3.739], [1.276, 9.697, 5.057], [0.314, 1.909, 5.716], [2.699, 10.124, 1.662], [7.528, 10.487, 10.099], [0.895, 8.563, 2.345], [9.805, 0.275, 8.299], [4.964, 8.147, 1.416], [5.764, 2.942, 0.313], [7.282, 9.817, 4.321], [2.637, 4.158, 0.981], [4.64, 3.044, 2.963], [1.696, 3.915, 3.774], [10.374, 8.191, 8.45], [9.96, 10.331, 3.129], [9.721, 9.05, 5.797], [9.195, 7.408, 3.151], [0.133, 4.11, 1.544], [5.066, 10.796, 3.243], [8.384, 3.382, 0.426], [2.16, 1.406, 3.676], [3.813, 10.63, 8.722], [2.435, 7.934, 8.48], [10.714, 6.82, 0.242], [5.64, 8.471, 6.343], [9.459, 2.272, 3.267], [7.146, 4.443, 3.276]], "Sn": [[2.521, 9.109, 6.833], [3.867, 6.779, 9.365], [5.28, 1.475, 1.995], [2.987, 8.115, 1.952], [4.956, 6.661, 5.813], [9.108, 3.91, 8.438], [2.098, 5.846, 4.638], [1.759, 2.676, 2.105], [6.289, 9.08, 0.068], [3.859, 3.477, 10.355], [8.033, 5.938, 4.318], [5.615, 3.604, 4.531], [8.995, 9.417, 9.182], [9.071, 3.949, 2.24], [6.875, 4.773, 0.058], [8.981, 7.655, 1.102], [1.276, 5.654, 0.966], [5.859, 8.88, 3.166], [4.082, 1.43, 7.494], [3.267, 0.145, 10.667], [0.416, 10.343, 1.461], [8.249, 0.706, 3.675], [10.64, 0.007, 6.298], [7.657, 8.699, 5.939], [10.673, 8.525, 4.066], [2.162, 2.667, 5.311], [1.362, 4.146, 8.058]], "Zn": [[0.922, 8.188, 9.777], [5.939, 4.519, 7.842], [9.826, 3.131, 5.037], [5.578, 9.658, 7.974], [10.25, 6.964, 6.918]]}}, "structure_relaxed_by_dft": {"cubic_cell_side_angstrom": 10.85, "positions_angstrom": {"In": [[0.762, 1.037, 9.111], [7.433, 1.577, 10.625], [7.541, 1.673, 6.787], [3.15, 10.497, 4.037]], "O": [[3.595, 10.639, 6.096], [10.528, 5.308, 7.973], [0.438, 6.889, 5.131], [3.428, 1.719, 1.192], [4.167, 2.574, 5.709], [7.885, 7.874, 10.235], [9.667, 4.833, 3.989], [8.103, 5.788, 1.295], [2.163, 6.365, 2.66], [2.551, 7.168, 0.147], [5.906, 0.668, 7.395], [4.08, 5.314, 4.581], [7.272, 1.143, 1.918], [7.894, 2.338, 8.782], [6.334, 4.944, 5.877], [7.485, 5.024, 9.024], [5.116, 8.376, 9.464], [4.965, 5.376, 10.5], [6.382, 7.174, 4.204], [4.78, 3.105, 8.541], [7.608, 9.4, 7.742], [7.364, 8.916, 1.772], [10.847, 3.003, 9.052], [0.556, 1.405, 1.091], [2.19, 2.301, 7.401], [4.736, 6.04, 7.715], [2.995, 7.343, 5.879], [8.873, 0.625, 5.608], [1.368, 10.186, 10.344], [8.69, 3.48, 6.551], [2.607, 1.924, 9.789], [2.571, 4.985, 9.364], [1.264, 10.452, 7.564], [5.228, 0.033, 0.37], [8.397, 6.819, 6.064], [6.858, 1.987, 4.736], [9.86, 9.395, 0.33], [1.8, 4.552, 6.189], [3.873, 8.493, 3.741], [1.272, 9.686, 5.05], [0.316, 1.901, 5.721], [2.703, 10.092, 1.659], [7.524, 10.485, 10.092], [0.894, 8.547, 2.347], [9.795, 0.276, 8.293], [4.965, 8.124, 1.408], [5.746, 2.949, 0.311], [7.285, 9.799, 4.315], [2.644, 4.15, 0.977], [4.622, 3.043, 2.958], [1.689, 3.904, 3.775], [10.362, 8.178, 8.451], [9.949, 10.32, 3.124], [9.721, 9.037, 5.804], [9.174, 7.408, 3.163], [0.135, 4.099, 1.534], [5.068, 10.777, 3.234], [8.377, 3.387, 0.417], [2.14, 1.393, 3.684], [3.811, 10.643, 8.727], [2.433, 7.932, 8.463], [10.705, 6.816, 0.258], [5.643, 8.466, 6.327], [9.457, 2.267, 3.267], [7.136, 4.425, 3.259]], "Sn": [[2.512, 9.096, 6.813], [3.865, 6.781, 9.344], [5.275, 1.473, 1.997], [2.992, 8.092, 1.953], [4.949, 6.66, 5.791], [9.096, 3.919, 8.443], [2.092, 5.829, 4.635], [1.76, 2.669, 2.106], [6.286, 9.076, 0.064], [3.861, 3.495, 10.331], [8.014, 5.92, 4.319], [5.604, 3.6, 4.522], [8.989, 9.41, 9.18], [9.068, 3.936, 2.236], [6.865, 4.783, 0.072], [8.972, 7.656, 1.111], [1.281, 5.643, 0.958], [5.861, 8.866, 3.161], [4.085, 1.433, 7.488], [3.266, 0.15, 10.668], [0.418, 10.329, 1.462], [8.247, 0.7, 3.664], [10.631, 0.004, 6.3], [7.661, 8.7, 5.941], [10.662, 8.51, 4.064], [2.157, 2.656, 5.314], [1.353, 4.139, 8.057]], "Zn": [[0.926, 8.183, 9.773], [5.949, 4.527, 7.821], [9.832, 3.143, 5.036], [5.572, 9.661, 7.963], [10.24, 6.96, 6.915]]}}, "run_times": ["r²SCAN response to a field in our DFT code, 4 runs (101 atoms): 29 to 33 s each on one H100."]}